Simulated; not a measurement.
{"formula": "TiAl", "space_group": "P4/mmm", "property": "the elastic constants, and the bulk, shear and Young's moduli, in a hybrid", "method": {"name": "small strains in a hybrid, starting from the crystal as relaxed in r²SCANh", "program": "dft", "run_in": "r²SCANh", "as_run": ["There are no reliable elastic constants in r²SCANh. A cell's moments in r²SCAN differ between the two k-meshes, so it can't correct for the coarse k-mesh."], "in_general": "The crystal is strained slightly along each independent direction, in the hybrid that relaxed it and its own magnetic order. Each cell's atoms are relaxed on a coarse k-mesh, and r²SCAN's change of stress on a fine one corrects for that, except in a magnetic or correlated insulator, or where a strain nearly closes r²SCAN's gap. The moduli are Hill's means at 0 K. The DFT code relaxes the crystal and each strained cell's atoms, and gives the stresses. Our own scripts combine them and fit the constants.", "caveats": ["Those differ slightly, which adds to the error of any difference between the runs, and can by itself fail a check."]}, "caution": "Some of these results are doubtful; see the notes after them.", "values": {"bulk_modulus_in_GPa": null, "shear_modulus_in_GPa": null, "Young's_modulus_in_GPa": null}, "structure": {"cell": {"a": 2.813, "c": 4.105}, "sites": [["Ti", "1a", 0, 0, 0], ["Al", "1d", 0.5, 0.5, 0.5]], "relaxed_in": "r²SCANh", "starting_structure": "a calculated one from the Materials Project"}, "notes_on_the_results": {"notes": ["There are no reliable elastic constants in r²SCANh. A cell's moments in r²SCAN differ between the two k-meshes, so it can't correct for the coarse k-mesh.", "A linear fit to the stresses all the same gives, in GPa, C₁₁ = 209, C₁₂ = 54.5, C₁₃ = 71.3, C₃₃ = 192, C₄₄ = 121, C₆₆ = 63.3 (atoms relaxed under strains of about 2%, x along a and y in the plane of a and b). Hill's mean of those gives a bulk modulus of 112 GPa and a shear modulus of 84.9 GPa. These numbers may be far off, and don't count as results."]}, "run_times": {"this_calculation": ["r²SCAN relaxation in a fixed cell for the elastic constants, 10 runs (4 atoms, 19×19×19 k-mesh, spin-polarised, 1 step): 12 to 83 s each on 16 vCPUs, summing to 7.1 min.", "r²SCANh relaxation in a fixed cell for the elastic constants, 5 runs (4 atoms, 432 k-points, spin-polarised, 1 step): 4.8 to 7.2 min each on 16 vCPUs, summing to 29 min.", "r²SCAN single point for the elastic constants, 18 runs (4 atoms, spin-polarised): from 4 s (432 k-points) to 10 s (600 k-points) on 4 vCPUs (AMD EPYC), summing to 1.9 min.", "r²SCAN single point for the elastic constants, 10 runs (4 atoms, 19×19×19 k-mesh, spin-polarised): 9 to 48 s each on 16 vCPUs (AMD EPYC), summing to 4.1 min.", "r²SCANh single point for the elastic constants, 4 runs (4 atoms, 600 k-points, spin-polarised): 2.3 to 7.8 min each on 16 vCPUs, summing to 24 min.", "Together these used 17 vCPU-hours."]}}